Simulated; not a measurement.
{"formula": "ScPd4Au3", "space_group": "I4/mmm", "property": "relaxed structure and formation energy", "method": {"name": "r²SCAN", "program": "dft", "known_error": "On alloys and other crystals with few anions or none in our tests, it missed measured formation enthalpies by 0.05 eV per atom and volumes by 1.5% on average. Its competing phases and elements may have used any of our builds. Put on one zero, their energies agreed within 0.13 meV per atom in nine of ten, but about one magnetic run in fifty ended in another state."}, "notes": ["A learned potential took the relaxation's first steps, and DFT finished it. No distortion of lower symmetry was looked for, except any that an order of spins or orbitals brings, so the crystal may be unstable against one.", "The values with spin–orbit coupling rest on a further run, with no atom moved. All the others leave it out.", "The hull is built from a list of measured and predicted phases of these elements, in the same method. Most of those were relaxed by a learned potential and then loosely by DFT, which in a few left the potential's cell as it was.", "In our tests the cohesive energies of 22 transition metals missed by 0.4 eV per atom on average, and a compound carries its elements' errors in proportion.", "The states at the Fermi level are averaged over about 0.1 eV.", "A label such as Au1 counts that element's sites, in the structure's order.", "The formation energy is relative to hcp Sc (ferromagnetic in r²SCAN, unlike the real metal; the moments lower that metal by about 40 meV per Sc atom), fcc Pd (ferromagnetic in r²SCAN, unlike the real metal; the moments lower that metal by about 10 meV per Pd atom) and fcc Au.", "Our list of phases has no other structure of this formula, so none was compared."], "values": {"formation_energy_eV_per_atom": -0.509, "energy_above_hull_meV_per_atom": 9, "cohesive_energy_eV_per_atom": 4.35, "band_gap_eV": 0.0, "states_at_fermi_level_per_eV_per_atom": 0.26, "unenhanced_sommerfeld_coefficient_mJ_per_K2_per_mol_of_atoms": 0.62, "density_g_per_cm3": 13.54, "volume_Å3_per_atom": 16.27, "magnetic_order": "none", "formation_energy_with_spin_orbit_eV_per_atom": -0.514, "band_gap_with_spin_orbit_eV": 0.0, "states_at_fermi_level_with_spin_orbit_per_eV_per_atom": 0.26, "dimensions_of_bonding": 3, "is_polar": false, "nearest_neighbours_Å": {"Pd–Au": 2.79, "Sc–Pd": 2.79}, "neighbours": {"Sc": "8 Pd at 2.79 Å and 4 Au at 2.92 Å [cuboctahedron]", "Pd": "2 Sc at 2.79 Å, 6 Au (2 at 2.79, 2 at 2.81 and 2 at 2.86 Å) and 4 Pd at 2.92 Å [cuboctahedron]", "Au1": "8 Pd at 2.79 Å and 4 Sc at 2.92 Å [cuboctahedron]", "Au2": "8 Pd (4 at 2.81 and 4 at 2.86 Å) and 4 Au at 2.92 Å [cuboctahedron]"}, "lowest_mixture_of_other_formulas": [{"formula": "ScPd3Au2", "space_group": "Cmmm", "share_of_atoms": 0.5, "formation_energy_eV_per_atom": -0.645, "structure_is_from": "Alexandria"}, {"formula": "ScPd6Au5", "space_group": "Immm", "share_of_atoms": 0.5, "formation_energy_eV_per_atom": -0.39, "structure_is_from": "Alexandria"}], "energy_above_that_mixture_meV_per_atom": 9}, "structure": {"cell": {"a": 4.131, "c": 15.26}, "sites": [["Sc", "2a", 0, 0, 0], ["Pd", "8g", 0, 0.5, 0.1228], ["Au", "2b", 0, 0, 0.5], ["Au", "4e", 0, 0, 0.2521]], "relaxed_in": "r²SCAN", "before_relaxation": {"source": "a calculated one from the Alexandria database", "space_group": "I4/mmm", "cell": {"a": 4.17, "c": 15.393}, "sites": [["Sc", "2a", 0, 0, 0], ["Pd", "8g", 0, 0.5, 0.1227], ["Au", "2b", 0, 0, 0.5], ["Au", "4e", 0, 0, 0.2517]]}}, "notes_on_the_results": {"notes": ["The relaxed crystal is itself among the listed phases, one from Alexandria.", "No lower state came from starting with parallel spins.", "Its electrons could fill whole bands, but these overlap the next by at least 0.86 eV."]}, "run_times": {"relaxation_and_ground_state": ["The learned potential PET-MAD, first guess at the structure, which DFT may not use (8 atoms): 10 s on 4 vCPUs (Intel Xeon).", "r²SCAN single point, 5 runs (8 atoms): from 6 s (243 k-points, light settings) to 14 s (800 k-points) on 4 vCPUs (AMD EPYC), summing to 46 s.", "r²SCAN relaxation (8 atoms, 400 k-points, 6 steps): 19 s on 4 vCPUs (AMD EPYC).", "r²SCAN single point with band energies (8 atoms, 400 k-points, bands at 172 k-points): 20 s on 4 vCPUs (AMD EPYC).", "r²SCAN single point with density of states (8 atoms, 147 k-points, 1,176-point k-mesh for the density of states): 16 s on 4 vCPUs (AMD EPYC).", "r²SCAN+SOC single point with density of states (8 atoms, 147 k-points, 1,176-point k-mesh for the density of states): 15 s on 16 vCPUs (AMD EPYC).", "Together these used 11 vCPU-minutes."]}}